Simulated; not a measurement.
{"formula": "Ho5Sb3", "space_group": "P6_3/mcm", "property": "magnetic ground state among collinear orders", "method": {"name": "r²SCAN+rVV10", "program": "our DFT code", "known_error": "On metals with no moment on V to Ni or in an f shell in our tests, it told rightly whether a magnet has a net moment or is an antiferromagnet in 4 of 7, gave moments to 7 of 18 that have no magnetic order, and made weak magnets' moments several times too large. Its competing phases and elements may have used one too. Put on one zero, their energies agreed within 0.13 meV per atom in nine of ten, but about one magnetic run in fifty ended in another state."}, "notes": ["The moments are spins alone, and a site's is that within a sphere whose radius is about 0.4 of its atom's shortest bond.", "A label such as Ho1 counts that element's sites, in the structure's order.", "The values with spin–orbit coupling rest on a further run, with no atom moved and the spins started along c. All the others leave it out. That run, and the one without it on the same k-points, are VASP's in r²SCAN, since our DFT code can't add it with our PAW files that hold 4f electrons in the core. VASP's hold them there too.", "Ho is calculated as trivalent, with its 4f electrons held in the core, so their moment and levels are left out. Its PAW file is pslibrary's, regenerated with an added f projector that was set by agreement with VASP.", "The ground state's values with spin–orbit coupling are our DFT code's without it, plus the changes that VASP finds in r²SCAN, since our DFT code can't add it with our PAW files that hold 4f electrons in the core."], "caution": "Some of these results are doubtful; see the notes after them.", "structure": {"cell": {"a": 8.867, "c": 6.207}, "sites": [["Ho", "4d", "1/3", "2/3", 0], ["Ho", "6g", 0.2475, 0, 0.25], ["Sb", "6g", 0.6121, 0, 0.25]], "relaxed_in": "r²SCAN+rVV10", "starting_structure": "a calculated one from the Materials Project"}, "values": {"magnetic_order_without_4f_moments": "ferromagnetic", "kind_of_order_is_decided_in_this_method": false, "net_moment_without_4f_moments_μB_per_formula_unit": 0.81, "magnetisation_without_4f_moments_T": 0.044, "site_moments_without_4f_moments_μB": {"Ho1": 0.16, "Ho2": 0.04}, "spin_polarisation_at_fermi_level_percent_without_4f_moments": -12, "with_spin_orbit": {"sizes_of_spin_moments_without_4f_moments_μB": {"Ho": {"from": 0.06, "to": 0.2}}, "net_spin_moment_without_4f_moments_μB_per_formula_unit": 1.12}, "without_it_on_the_same_k_points": {"sizes_of_spin_moments_without_4f_moments_μB": {"Ho": {"from": 0.06, "to": 0.21}}, "net_spin_moment_without_4f_moments_μB_per_formula_unit": 1.16}, "list_of_orders": [{"order": "parallel spins", "energy_meV_per_magnetic_atom": 0}, {"order": "no moments", "energy_meV_per_magnetic_atom": 6.4}]}, "ground_state": {"method": "r²SCAN+rVV10", "program": "our DFT code", "energy_above_hull_meV_per_atom": 0}, "notes_on_the_results": {"notes": ["By their coarse meshes of k-points, the list's energies can be several meV off.", "Its only moments lie outside the 4f shells of Ho. The real crystal's order would be set by the 4f moments, which are left out.", "The polarisation is averaged over about 0.1 eV, and is negative since it favours the minority spin.", "Learned potentials relaxed some other structures of this formula and put them higher, and DFT didn't calculate them, so one may still be lower.", "The magnetic order is undecided, since a rougher run with opposed spins, which are slight within the atomic spheres, ended near or below parallel spins and wasn't followed up. The values are for the lowest of the other states. DFT often gives a metal weak moments, outside its 4f shells, that the real one lacks, so this one's may not be real.", "No state is clearly lower than this one, of those found from 14 collinear starts. The list's distances and energies, per magnetic atom, are from rougher runs with fewer k-points, on the structure relaxed from parallel spins. With the full k-points, and relaxed only where that promised a gain, the best other state lies 6.7 meV per magnetic atom higher. One rougher run, whose opposed spins are slight within the atomic spheres, ended 0.7 meV per magnetic atom below parallel spins, and isn't counted among the other states. So their lead may be smaller. The atoms that count as magnetic here are 2/5 of the Ho.", "Its states at the Fermi level have no value with spin–orbit coupling, since the ground state and the further runs with it and without it don't all have the same net moment, which may or may not be the coupling's doing."]}}